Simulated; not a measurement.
{"title": "Selective deposition: AlEt₃ [triethylaluminium] on a layer of the inhibitor aniline on bare Mo(110)", "layer": {"each_molecule_binds_by": "aniline → C₆H₆N* + ½ H₂", "molecules_in_the_full_cell": 4, "molecules_per_nm2": 2.6, "note": "The layer is taken as given here, whether or not it would form and last at a process's temperature."}, "notation": "A star marks what is bound to the surface, and an inhibitor's group is written as its formula in square brackets.", "series": [{"series": "Selective deposition: AlEt₃ [triethylaluminium] on a layer of aniline on each surface", "what_changes": "the surface"}, {"series": "Selective deposition: each precursor on a layer of aniline on bare Mo(110)", "what_changes": "the precursor"}, {"series": "Selective deposition: AlEt₃ [triethylaluminium] on a layer of each inhibitor on bare Mo(110)", "what_changes": "the inhibitor"}], "method": {"slab": "The slab was cut from the bulk crystal, with 4 atomic layers. The lowest 2 are held at the bulk's places. Its pattern was then repeated in a wider cell. Learned potentials proposed the layer's packing. For this record DFT relaxed all but the 44 held atoms of the slab's 140 (Mo₈₈C₂₄H₂₄N₄), in a periodic cell of 12.96 by 13.34 Å at 117° (1.54 nm²) that is 27.5 Å high. Those atoms and that height are the full layer's.", "dft": "Plane-wave PAW DFT, with a cutoff of 510 eV (around which the plane waves fade out), a 2×2 mesh of k-points shifted from Γ by 0.5 and 0.5 of a step, Gaussian smearing of 0.2 eV and a dipole correction. Each gas is one molecule in a box, at the same cutoff. Structures were converged on r²SCAN+rVV10's own forces, to 0.05 eV/Å, or at worst 0.1, unless a doubt says otherwise, by our optimiser, in which a learned potential only chooses the next point. Each energy is then a single point with a search for lower electronic states, magnetic ones included. The values in optB88-vdW and rev-vdW-DF2 are such single points on r²SCAN+rVV10's structures, and not those methods' own minima or saddles.", "search": "The structures were proposed by the potential PET-MAD (PET-MAD-S 1.6, learned from r²SCAN without spin), with D3(BJ) added. For binding, the whole precursor was dropped on the layer from up to 32 starts, and the lowest were briefly annealed with the layer. A reaction's own start counts as bound too, unless the potential's way in to it has a hump that would hinder it. A lower start behind such a hump is noted, or listed as a reaction if it binds by over 1.8 eV. Each search's energies count from the lowest, in DFT, of a few forms of the layer alone, among them any lower one that it had itself made. These reactions were searched, unless a note says otherwise: the sort that is fastest on the clean face and up to two others, at the roomiest places that the layer leaves, and the likeliest of a few sorts of attack on the inhibitor. For each, the precursor was lowered into the layer from up to 32 starts, held with its bonds half made, and annealed. The lowest structures were climbed to saddles, or scanned along those bonds. Where the top was low, the precursor was also drawn back out by stages, to look for a higher point on its way in. DFT then converged the best path's top and its products, but didn't follow the path between them. A saddle has a negative curvature in DFT along the reacting bonds, and may have soft unstable motions besides. Where none was reached, the top is a structure that springs held, without the springs' energy, which can lie above or below the true saddle. Where the way in has a top too, the values are for the one whose free energy at 500 K is estimated to be higher, and each rate takes whichever is higher by its own method and temperature. A second learned potential also annealed some of the best structures, and its structure is used where DFT found that clearly lower. A lower pose or path, or another reaction altogether, may exist.", "states": "All of these are r²SCAN+rVV10's, unless a key names another method. An atom's number is its place in the cell, and a bonded neighbour is any atom within about 1.3 times the sum of the covalent radii, which at a saddle can be a mere contact. Energies count from the surface before the step, with any arriving gas far away. The dipole is the whole cell's, and is positive where its positive end is on top. The room above a site is the mean distance to the inhibitors' nearest heavy atom from points 1.5, 3 and 4.5 Å above it, each counted up to 6 Å. Positions are those of the precursor and the atoms that hold it, with the vacuum along +z.", "rates": "Rates are by transition-state theory, from each named method's energies on r²SCAN+rVV10's structures, with a value for each temperature. The spread is the range of the methods' logarithms. rev-vdW-DF2 and optB88-vdW are close kin, so their agreement shows little. Gases are ideal, with their translation, rigid rotation, symmetry number and spin. Estimated vibrations come from a rule of ours, which turns a gas's rigid motions into soft vibrations and is fitted to calculated ones, so their prefactors are only typical ones. On 919 calculated states, most of them outside that fit, it misses the free energy's thermal part by 12% on average (about 13-fold in a rate at 280 °C), and by far more with bulky ligands, so it's shifted to match a like calculated state where there is one. For a bulky precursor that is bonded or reacting on an insulator's layer, that shift instead comes from fits of ours to how tightly its structure is held, made on about 4,000 calculated states. With each face left out in turn, they miss those states' thermal part by 5% on average (about threefold in a rate at 250 °C). They're less sure in the most crowded states, and at a top that is no saddle. On a conductor's layer the same fits are used, and are less sure, since they were made on insulators. They're corrected there by half of their mean miss on the clean face, for that precursor or else for others. Every site is taken to cover 0.2 nm², to match the calculated one, to ignore its neighbours and to trap each molecule that strikes it while it's empty. Desorption follows from that by detailed balance. “At once” marks a constant over kT/h, about 10¹³ s⁻¹, where this theory fails and no spread is given. A reaction's rate is how fast an unreacted site is converted for good, if that were its only reaction. A product can fall back until its by-product leaves, or until a further step uses it up, which is assumed to take a second. Only the time that a site spends unreacted is counted, so a rate can exceed that step's. An H atom that splits off an arriving molecule on a metal is assumed not to return. The rate includes the wait for a molecule, so it can't exceed the collisions, and methods that all reach that limit may still differ on the barrier. Tunnelling, other conformers and a weakly bound molecule's free gliding are left out, so the spread isn't the whole error. These are single steps on an ideal face, and not rates of growth."}, "known_errors": ["This method's transition states missed our check against measurements: r²SCAN+rVV10 put 18 of 19, mostly of small molecules on silicon and metals, lower against the gas than experiments do, and was off by 0.38 eV on average (76% of their mean size, or 3.7 decades in a rate at 250 °C), and rev-vdW-DF2 by 0.30 eV (59%). A second check judged r²SCAN+rVV10's mean errors by pass marks that we fixed beforehand. Its measurements are mostly of small molecules, and its desorptions mostly of weakly bound ones, near 200 K. The 55 free-energy barriers to desorption from metals were 22% off, mostly too high, which passes, but is no better than guessing one value for all (rev-vdW-DF2 was 30% off, mostly too low, and misses). Without Au and Ag r²SCAN+rVV10's error is 32%, which would miss. The 31 on bare oxides and graphite were 18% off, which passes (rev-vdW-DF2 was 29% off, and misses). The 20 prefactors of desorption were 1.5 decades off, mostly too high, which only just passes, but is no better than guessing one value for all. The 16 free-energy barriers to a first reaction on metals were 26% off, mostly too low, which misses (rev-vdW-DF2 was 26% off, mostly too low, and misses). The 14 free-energy barriers to a layer's decomposition on metals were 51% off, mostly too high, which misses, and is no better than guessing one value for all (rev-vdW-DF2 was 50% off, and misses). The worst was four times too high, in a perfect layer that left its fragments no free site, and 3 more layers gave no value. The 10 chances that a precursor reacts at a collision were 4.2 decades off, too high in 8, which misses, and is no better than guessing one value for all (rev-vdW-DF2 was 4.0 decades off, too high in 8, and misses). About half of those references are our estimates from the dose that saturates a face, whereas the calculation is for its best site. The 12 chances that H₂ or CH₄ reacts at a collision with a metal were 1.6 decades off, too high in 12, which passes (rev-vdW-DF2 was 1.0 decades off, too high in 10, and passes). The 43 full layers' densities were 27% off, which misses. On metals the outcome was right for 42 of 43 molecules that react on heating, and 18 of 27 that leave whole, which misses. Another 5 of its slowest cases hadn't ended. No rate was checked for a precursor of Mo, Ru or Hf, on a native oxide, or for any precursor on a layer.", "The layer is one packing in a small periodic cell, on an ideal slab, and a missing molecule repeats in every cell. A real layer has a range of gaps, and boundaries and dirt, and can spread aside to make room. A co-reactant can also change it, as by hydrolysing a silane's remaining ligands. So these numbers don't say whether a real film grows. No barrier in a layer has been checked against a measurement.", "Forty cases on layers were searched again, from another seed and with twice the effort. In r²SCAN+rVV10, 76 bound states moved by 0.06 eV on average (5% of the binding), and three were lower by 0.2 to 0.9 eV. 126 reactions' tops moved by 0.15 eV (13% of their mean distance from the gas's level): 12 were lower by 0.2 to 1.3 eV, and 14 higher by 0.2 to 1.0. So the fastest rate at 250 °C moved over a hundredfold on 17 of 75 faces. Both searches share their potentials and their rules for sites, and can miss the same path.", "Outside the rates, energies are electronic ones, extrapolated to no smearing, with no zero-point, thermal or entropy terms and no spin–orbit coupling. They hold for this slab and coverage, and the slab's size wasn't varied for this case.", "These are calculated steps on ideal slabs, and no forecast of whether or where a film grows, even where the methods agree. A rule that we built on such steps called 22 of 50 published cases of selective deposition rightly (44%), where always saying “no selectivity” gets 25."], "on_the_full_layer": {"the_layer_alone": {"room_above_the_roomiest_site_Å": 2.8, "work_function_eV": 3.11, "dipole_e_Å": 1.47}, "binding": {"value": {"quantity": "adsorption energy of the whole precursor, which is negative where it binds", "eV": {"r²SCAN+rVV10": -1.13, "optB88-vdW": -1.14, "rev-vdW-DF2": -0.9}, "agreement": "The slab's 3 methods with dispersion agree on the sign, and span 0.24 eV, or 21% of r²SCAN+rVV10's value."}, "held_by": "bonding of its Al to an inhibitor's N", "shortest_distances_Å": {"its Al to an inhibitor's N": 2.09}, "height_of_its_Al_above_the_undisturbed_layer's_highest_heavy_atom_Å": 2.1, "bader_charge_of_the_bound_molecule_e": 0.01}, "reactions": [{"sort": "scission of its Al–Et bond", "equation": "AlEt₃ → AlEt₂* + Et*"}, {"sort": "scission of one of its C–H bonds", "equation": "AlEt₃ → C₆H₁₄Al* + H*, by C–H scission", "outcome": "DFT converged a saddle, which in the learned potential leads from the whole precursor to the products. On the way in between the inhibitors, the potential found no hump that lay above both its own top of the reaction and a level 1.1 eV under the gas.", "values": [{"quantity": "energy of the saddle, from the layer and the gas apart", "eV": {"r²SCAN+rVV10": 1.08, "optB88-vdW": 0.98, "rev-vdW-DF2": 1.13}, "agreement": "The slab's 3 methods with dispersion agree on the sign, and span 0.15 eV, or 14% of r²SCAN+rVV10's value."}, {"quantity": "barrier, from the bound precursor to the saddle", "eV": {"r²SCAN+rVV10": 2.21, "optB88-vdW": 2.12, "rev-vdW-DF2": 2.04}, "agreement": "The slab's 3 methods with dispersion span 0.17 eV, or 8% of r²SCAN+rVV10's value."}, {"quantity": "that top less the same reaction's on the clean face, each from its own reactants apart, in its own cell and at its own best site, which needn't be the same one", "eV": {"r²SCAN+rVV10": 3.26, "optB88-vdW": 2.71, "rev-vdW-DF2": 2.98}, "agreement": "The slab's 3 methods with dispersion agree on the sign, and span 0.55 eV, or 17% of r²SCAN+rVV10's value."}, {"quantity": "reaction energy with all the products on the surface, from the layer and the gas apart", "eV": {"r²SCAN+rVV10": 0.26, "optB88-vdW": 0.22, "rev-vdW-DF2": 0.37}, "agreement": "The slab's 3 methods with dispersion agree on the sign, and span 0.15 eV, or 58% of r²SCAN+rVV10's value."}], "states": [{"state": "the reaction's top", "energy_eV": 1.08, "lengths_Å": {"C142–H144": 1.94, "H144–Mo80": 1.97, "C142–Mo80": 3.88}, "height_of_its_Al_above_the_undisturbed_layer's_highest_heavy_atom_Å": 2.1, "bonded_neighbours_Å": {"Mo80": "H144 1.97, 10 Mo at 2.63 to 3.21", "C142": "H146 1.08, H145 1.08, C143 1.40", "H144": "Mo80 1.97"}, "bader_charges_e": {"Mo80": 0.17, "C142": -0.03, "H144": -0.32}, "work_function_eV": 3.32, "dipole_e_Å": 1.29}, {"state": "the products on the surface", "energy_eV": 0.26, "lengths_Å": {"C142–H144": 4.03, "H144–Mo80": 1.9, "C142–Mo80": 4.76}, "height_of_its_Al_above_the_undisturbed_layer's_highest_heavy_atom_Å": 2.1, "bonded_neighbours_Å": {"Mo80": "H144 1.90, 10 Mo at 2.61 to 3.26", "C142": "H145 1.08, H146 1.08, C143 1.34, Al141 2.51", "H144": "Mo70 1.90, Mo80 1.90, Mo74 2.00"}, "bader_charges_e": {"Mo80": 0.15, "C142": -0.16, "H144": -0.47}, "work_function_eV": 2.72, "dipole_e_Å": 1.8}], "notes_on_the_results": {"doubts": ["Bonds that the equation doesn't show have changed in the products on the surface (Al141–C143 parted), and its energy includes that."]}}, {"sort": "an attack at the inhibitor's own N–H", "equation": "[C₆H₅N]H* + AlEt₃ → [C₆H₅N]AlEt₂* + C₂H₆", "outcome": "DFT converged a saddle, which in the learned potential leads from the whole precursor to the products. On the way in between the inhibitors, the potential found no hump that lay above both its own top of the reaction and a level 1.1 eV under the gas.", "values": [{"quantity": "energy of the saddle, from the layer and the gas apart", "eV": {"r²SCAN+rVV10": 0.03, "optB88-vdW": 0.05, "rev-vdW-DF2": 0.21}, "agreement": "The slab's 3 methods with dispersion agree on the sign, and span 0.18 eV."}, {"quantity": "barrier, from the bound precursor to the saddle", "eV": {"r²SCAN+rVV10": 1.16, "optB88-vdW": 1.2, "rev-vdW-DF2": 1.12}, "agreement": "The slab's 3 methods with dispersion span 0.08 eV, or 7% of r²SCAN+rVV10's value."}, {"quantity": "reaction energy with all the products on the surface, from the layer and the gas apart", "eV": {"r²SCAN+rVV10": -1.47, "optB88-vdW": -1.53, "rev-vdW-DF2": -1.32}, "agreement": "The slab's 3 methods with dispersion agree on the sign, and span 0.21 eV, or 14% of r²SCAN+rVV10's value."}, {"quantity": "reaction energy with its last product in the gas, from the layer and the gas apart", "eV": {"r²SCAN+rVV10": -1.2, "optB88-vdW": -1.19, "rev-vdW-DF2": -1.07}, "agreement": "The slab's 3 methods with dispersion agree on the sign, and span 0.13 eV, or 11% of r²SCAN+rVV10's value."}], "states": [{"state": "the reaction's top", "energy_eV": 0.03, "lengths_Å": {"H135–C143": 1.51, "Al141–N128": 1.97, "N128–H135": 1.35, "Al141–C143": 2.16}, "height_of_its_Al_above_the_undisturbed_layer's_highest_heavy_atom_Å": 1.9, "bonded_neighbours_Å": {"N128": "H135 1.35, C129 1.42, Al141 1.97, Mo79 2.18", "H135": "N128 1.35, Al141 1.79", "Al141": "H135 1.79, N128 1.97, C150 1.98, C157 1.99, C143 2.16", "C143": "H147 1.09, H148 1.11, C142 1.53, Al141 2.16"}, "bader_charges_e": {"N128": -1.47, "H135": 0.3, "Al141": 2.39, "C143": -0.49}, "work_function_eV": 3.45, "dipole_e_Å": 1.18}, {"state": "the products on the surface", "energy_eV": -1.47, "lengths_Å": {"H135–C143": 1.09, "Al141–N128": 1.84, "N128–H135": 5.97, "Al141–C143": 5.73}, "height_of_its_Al_above_the_undisturbed_layer's_highest_heavy_atom_Å": 1.3, "bonded_neighbours_Å": {"N128": "C129 1.45, Al141 1.84, Mo79 2.12, Mo74 2.45", "H135": "C143 1.09", "Al141": "N128 1.84, C150 1.97, C157 1.97, C129 2.54", "C143": "H147 1.09, H148 1.09, H135 1.09, C142 1.52"}, "bader_charges_e": {"N128": -1.57, "H135": -0.03, "Al141": 2.36, "C143": 0.05}, "work_function_eV": 3.18, "dipole_e_Å": 1.41}, {"state": "the surface without what leaves", "energy_eV": -1.2, "lengths_Å": {"Al141–N128": 1.84}, "height_of_its_Al_above_the_undisturbed_layer's_highest_heavy_atom_Å": 1.3, "bonded_neighbours_Å": {"N128": "C129 1.45, Al141 1.84, Mo79 2.12, Mo74 2.45", "Al141": "N128 1.84, C150 1.97, C157 1.97"}, "bader_charges_e": {"N128": -1.58, "Al141": 2.36}, "work_function_eV": 3.19, "dipole_e_Å": 1.4}], "positions_Å": {"the reaction's top": "Mo79 -1.78 4.82 12.84; N128 -1.47 4.41 14.97; C129 -1.04 3.09 14.73; H135 -0.69 5.03 15.88; Al141 -2.08 4.43 16.84; C142 1.02 4.79 17.64; C143 -0.26 5.52 17.24; H144 1.51 5.28 18.49; H145 0.83 3.76 17.92; H146 1.75 4.78 16.83; H147 -0.04 6.55 16.94; H148 -0.87 5.67 18.15; C149 -2.92 1.83 18.16; C150 -1.75 2.78 17.89; H151 -3.16 1.23 17.28; H152 -2.70 1.11 18.96; H153 -3.83 2.36 18.45; H154 -1.40 3.17 18.86; H155 -0.90 2.21 17.49; C156 -3.39 6.80 18.17; C157 -3.65 5.47 17.45; H158 -2.76 6.66 19.06; H159 -2.87 7.52 17.53; H160 -4.31 7.28 18.52; H161 -4.38 5.63 16.65; H162 -4.17 4.79 18.15"}}], "rates": {"celsius": [150, 250, 350], "gas_pressure_Pa": 10, "log10_collisions_with_a_site_per_second": [4.4, 4.3, 4.3], "the_whole_molecule": {"vibrations": "estimated", "entropy_of_adsorption_J_per_mol_K_at_250_C_and_1_bar": -225, "desorption": {"log10_prefactor_per_second_at_250_C": 19.9, "arrhenius_activation_energy_eV_at_250_C": {"r²SCAN+rVV10": 1.07, "rev-vdW-DF2": 0.84, "optB88-vdW": 1.08}, "log10_rate_constant_per_second": {"r²SCAN+rVV10": [7.1, 9.6, 11.2], "rev-vdW-DF2": [9.8, 11.7, 13.0], "optB88-vdW": [6.9, 9.4, 11.1], "spread": [2.9, 2.3, 1.9]}}, "log10_share_of_sites_taken_if_it_did_not_react": {"r²SCAN+rVV10": [-2.7, -5.2, -6.9], "rev-vdW-DF2": [-5.4, -7.4, -8.7], "optB88-vdW": [-2.6, -5.1, -6.8], "spread": [2.8, 2.3, 1.9]}}, "reactions": [{"equation": "AlEt₃ → AlEt₂* + Et*"}, {"equation": "AlEt₃ → C₆H₁₄Al* + H*, by C–H scission", "note": "By r²SCAN+rVV10 at 150 °C its H could return within a second, so its rate holds only if that H is carried off.", "vibrations": "estimated", "over_its_transition_state_from_the_bound_molecule": {"log10_prefactor_per_second_at_250_C": 12.1, "log10_rate_constant_per_second": {"r²SCAN+rVV10": [-12.8, -8.1, -4.8], "rev-vdW-DF2": [-10.8, -6.4, -3.4], "optB88-vdW": [-11.8, -7.3, -4.1], "spread": [2.0, 1.7, 1.4]}}, "log10_rate_per_site_per_second_if_it_were_the_only_reaction": {"r²SCAN+rVV10": [-15.6, -13.3, -11.8], "rev-vdW-DF2": [-16.2, -13.8, -12.2], "optB88-vdW": [-14.4, -12.3, -10.9], "spread": [1.8, 1.5, 1.3]}}, {"equation": "[C₆H₅N]H* + AlEt₃ → [C₆H₅N]AlEt₂* + C₂H₆, where the inhibitor's group is in square brackets", "vibrations": "estimated", "over_its_transition_state_from_the_bound_molecule": {"log10_prefactor_per_second_at_250_C": 12.3, "arrhenius_activation_energy_eV_at_250_C": {"r²SCAN+rVV10": 1.03, "rev-vdW-DF2": 0.99, "optB88-vdW": 1.07}, "log10_rate_constant_per_second": {"r²SCAN+rVV10": [0.0, 2.4, 4.0], "rev-vdW-DF2": [0.5, 2.8, 4.3], "optB88-vdW": [-0.4, 2.0, 3.7], "spread": [0.9, 0.8, 0.6]}}, "log10_reverse_rate_constant_per_second": {"r²SCAN+rVV10": [-4.7, -1.6, 0.6], "rev-vdW-DF2": [-5.1, -1.9, 0.3], "optB88-vdW": [-5.7, -2.3, -0.1], "spread": [1.0, 0.7, 0.7]}, "desorption_of_its_by_product": {"log10_rate_constant_per_second": {"r²SCAN+rVV10": ["at once", "at once", "at once"], "rev-vdW-DF2": ["at once", "at once", "at once"], "optB88-vdW": [12.4, 13.0, "at once"]}}, "log10_chance_that_a_colliding_molecule_reacts_before_it_leaves": {"r²SCAN+rVV10": [-7.1, -7.2, -7.2], "rev-vdW-DF2": [-9.3, -9.0, -8.7], "optB88-vdW": [-7.4, -7.4, -7.4], "spread": [2.2, 1.8, 1.5]}, "log10_rate_per_site_per_second_if_it_were_the_only_reaction": {"r²SCAN+rVV10": [-2.7, -2.9, -2.9], "rev-vdW-DF2": [-4.9, -4.6, -4.4], "optB88-vdW": [-3.0, -3.1, -3.1], "spread": [2.2, 1.7, 1.5]}}]}}, "on_the_layer_with_one_molecule_missing": {"the_layer_alone": {"room_above_the_roomiest_site_Å": 3.7, "work_function_eV": 3.27, "dipole_e_Å": 1.34}, "binding": {"value": {"quantity": "adsorption energy of the whole precursor, which is negative where it binds", "eV": {"r²SCAN+rVV10": -2.23, "optB88-vdW": -1.88, "rev-vdW-DF2": -1.86}, "agreement": "The slab's 3 methods with dispersion agree on the sign, and span 0.37 eV, or 17% of r²SCAN+rVV10's value."}, "held_by": "bonding of its Al to the face's Mo and bonding of its C to the face's Mo", "shortest_distances_Å": {"its Al to the face's Mo": 2.77}, "height_of_its_Al_above_the_undisturbed_layer's_highest_heavy_atom_Å": -0.1, "bader_charge_of_the_bound_molecule_e": -0.34}, "reactions": [{"sort": "scission of its Al–Et bond", "equation": "AlEt₃ → AlEt₂* + Et*", "outcome": "DFT converged a saddle. On the way in between the inhibitors, the potential found no hump that lay above both its own top of the reaction and a level 1.1 eV under the gas.", "doubts": ["Some of these results are doubtful; see the notes after them."], "values": [{"quantity": "energy of the saddle, from the layer and the gas apart", "eV": {"r²SCAN+rVV10": -1.78, "optB88-vdW": -1.48, "rev-vdW-DF2": -1.46}, "agreement": "The slab's 3 methods with dispersion agree on the sign, and span 0.32 eV, or 18% of r²SCAN+rVV10's value."}, {"quantity": "barrier, from the bound precursor to the saddle", "eV": {"r²SCAN+rVV10": 0.45, "optB88-vdW": 0.4, "rev-vdW-DF2": 0.4}, "agreement": "The slab's 3 methods with dispersion span 0.05 eV, or 11% of r²SCAN+rVV10's value."}, {"quantity": "that top less the same reaction's on the clean face, each from its own reactants apart, in its own cell and at its own best site, which needn't be the same one", "eV": {"r²SCAN+rVV10": 0.72, "optB88-vdW": 0.59, "rev-vdW-DF2": 0.69}, "agreement": "The slab's 3 methods with dispersion agree on the sign, and span 0.13 eV, or 18% of r²SCAN+rVV10's value."}, {"quantity": "reaction energy with all the products on the surface, from the layer and the gas apart", "eV": {"r²SCAN+rVV10": -2.17, "optB88-vdW": -1.71, "rev-vdW-DF2": -1.77}, "agreement": "The slab's 3 methods with dispersion agree on the sign, and span 0.46 eV, or 21% of r²SCAN+rVV10's value."}], "states": [{"state": "the reaction's top", "energy_eV": -1.78, "lengths_Å": {"Al128–C144": 2.69, "Al128–Mo82": 3.1, "C144–Mo82": 2.27}, "height_of_its_Al_above_the_undisturbed_layer's_highest_heavy_atom_Å": 0.0, "bonded_neighbours_Å": {"Mo82": "C144 2.27, 10 Mo at 2.66 to 3.20, Al128 3.10", "Al128": "C137 2.01, C130 2.02, Mo77 2.73, Mo78 2.84, Mo82 3.10", "C144": "H148 1.10, H149 1.11, C143 1.52, Mo82 2.27"}, "bader_charges_e": {"Mo82": 0.23, "Al128": 1.61, "C144": -0.41}, "work_function_eV": 3.32, "dipole_e_Å": 1.29}, {"state": "the products on the surface", "energy_eV": -2.17, "lengths_Å": {"Al128–C144": 3.67, "Al128–Mo82": 3.98, "C144–Mo82": 2.28}, "height_of_its_Al_above_the_undisturbed_layer's_highest_heavy_atom_Å": 0.0, "bonded_neighbours_Å": {"Mo82": "C144 2.28, 10 Mo at 2.64 to 3.15", "Al128": "C137 2.02, C130 2.03, C91 2.28, Mo78 2.73, Mo77 2.78, Mo73 2.82", "C144": "H148 1.11, H149 1.12, C143 1.53, Mo82 2.28, Mo83 2.46"}, "bader_charges_e": {"Mo82": 0.21, "Al128": 1.82, "C144": -0.44}, "work_function_eV": 3.27, "dipole_e_Å": 1.33}], "positions_Å": {"the reaction's top": "Mo77 -1.15 10.25 12.59; Mo78 -1.57 7.57 12.58; Mo82 -3.84 9.67 12.70; Al128 -1.81 9.09 14.97; C129 -2.56 7.47 17.38; C130 -1.85 7.37 16.03; H131 -2.49 6.54 17.96; H132 -2.14 8.26 18.00; H133 -3.63 7.69 17.28; H134 -2.28 6.55 15.44; H135 -0.80 7.09 16.21; C136 -0.38 10.61 17.16; C137 -1.64 10.60 16.29; H138 0.52 10.79 16.56; H139 -0.41 11.40 17.92; H140 -0.23 9.66 17.67; H141 -2.52 10.48 16.95; H142 -1.77 11.56 15.79; C143 -5.92 8.94 15.30; C144 -4.49 9.11 14.79; H145 -6.28 7.91 15.19; H146 -6.04 9.21 16.35; H147 -6.62 9.61 14.77; H148 -3.91 8.31 15.28; H149 -4.12 10.07 15.20"}, "notes_on_the_results": {"doubts": ["Its saddle wasn't followed down to the reactants and the products."]}}], "not_searched": ["No further reaction was searched, since in the learned potential the precursor reacts freely with the face itself."], "rates": {"celsius": [150, 250, 350], "gas_pressure_Pa": 10, "log10_collisions_with_a_site_per_second": [4.4, 4.3, 4.3], "the_whole_molecule": {"vibrations": "estimated", "entropy_of_adsorption_J_per_mol_K_at_250_C_and_1_bar": -246, "desorption": {"log10_prefactor_per_second_at_250_C": 21.0, "arrhenius_activation_energy_eV_at_250_C": {"r²SCAN+rVV10": 2.17, "rev-vdW-DF2": 1.8, "optB88-vdW": 1.81}, "log10_rate_constant_per_second": {"r²SCAN+rVV10": [-4.9, 0.1, 3.4], "rev-vdW-DF2": [-0.4, 3.7, 6.5], "optB88-vdW": [-0.6, 3.5, 6.3], "spread": [4.5, 3.6, 3.1]}}, "log10_share_of_sites_taken_if_it_did_not_react": {"r²SCAN+rVV10": [0.0, 0.0, -0.1], "rev-vdW-DF2": [0.0, -0.1, -2.2], "optB88-vdW": [0.0, -0.1, -2.0], "spread": [0.0, 0.1, 2.1]}}, "reactions": [{"equation": "AlEt₃ → AlEt₂* + Et*", "note": "By r²SCAN+rVV10 at 150 °C its product mostly falls back, so its rate rests on the assumed further step, and would be higher if that is quicker, as when its parts move apart on the metal or one of them desorbs.", "vibrations": "estimated", "over_its_transition_state_from_the_bound_molecule": {"log10_prefactor_per_second_at_250_C": 13.1, "arrhenius_activation_energy_eV_at_250_C": {"r²SCAN+rVV10": 0.43, "rev-vdW-DF2": 0.38, "optB88-vdW": 0.38}, "log10_rate_constant_per_second": {"r²SCAN+rVV10": [8.0, 8.9, 9.6], "rev-vdW-DF2": [8.6, 9.5, 10.1], "optB88-vdW": [8.5, 9.4, 10.0], "spread": [0.6, 0.6, 0.5]}}, "log10_reverse_rate_constant_per_second": {"r²SCAN+rVV10": [9.0, 9.8, 10.4], "rev-vdW-DF2": [9.9, 10.6, 11.0], "optB88-vdW": [10.8, 11.3, 11.6], "spread": [1.8, 1.5, 1.2]}, "log10_rate_of_first_reaching_its_product_per_site_per_second": {"r²SCAN+rVV10": [4.4, 4.3, 4.3], "rev-vdW-DF2": [4.4, 4.3, 4.3], "optB88-vdW": [4.4, 4.3, 4.3], "spread": [0.0, 0.0, 0.0]}, "log10_rate_per_site_per_second": {"r²SCAN+rVV10": [-1.0, -0.9, -0.8], "rev-vdW-DF2": [-1.3, -1.2, -3.1], "optB88-vdW": [-2.3, -2.0, -3.6], "spread": [1.3, 1.1, 2.8]}}]}}, "run_times": ["annealing of the layer with the learned potential PET-MAD and D3(BJ), 2 runs (127 to 140 atoms): 355 to 423 s each on 16 vCPUs (AMD EPYC).", "search for the precursor's poses on the layer with the learned potential PET-MAD and D3(BJ), 2 runs (149 to 162 atoms): 1,069 to 1,123 s each on 16 vCPUs (AMD EPYC).", "search for the precursor's reaction in the layer with the learned potential PET-MAD and D3(BJ), 4 runs (149 to 162 atoms): 1,733 to 3,001 s each on 16 vCPUs (Intel Xeon).", "r²SCAN+rVV10 relaxation of a molecule in the DFT code, with the learned potential PET-MAD choosing the steps, 2 runs (8 to 22 atoms): 22 to 40 s each on 8 vCPUs (AMD EPYC).", "r²SCAN+rVV10 single point of a molecule in the DFT code, with a search for lower electronic states, 2 runs (8 to 22 atoms): 29 to 35 s each on 8 vCPUs (AMD EPYC, Intel Xeon).", "r²SCAN+rVV10 relaxation, with the learned potential PET-MAD choosing the steps, 12 runs (127 to 162 atoms): 79 to 1,543 s each on 16 vCPUs (AMD EPYC, Intel Xeon).", "anneals by molecular dynamics, and relaxations with a learned potential, and not DFT, 7 runs (149 to 162 atoms): 140 to 196 s each on one shared H100.", "r²SCAN+rVV10 single point, with a search for lower electronic states, 12 runs (127 to 162 atoms): 849 to 3,267 s each on 16 vCPUs (AMD EPYC, Intel Xeon).", "r²SCAN+rVV10 held relaxation, with the learned potential PET-MAD choosing the steps (162 atoms): 430 s on 16 vCPUs (AMD EPYC).", "r²SCAN+rVV10 search for a saddle in the DFT code, with the learned potential PET-MAD choosing the steps, 6 runs (149 to 162 atoms): 330 to 1,240 s each on 16 vCPUs (AMD EPYC, Intel Xeon).", "rev-vdW-DF2 single point, with a search for lower electronic states, 12 runs (127 to 162 atoms): 486 to 1,662 s each on 16 vCPUs (AMD EPYC, Intel Xeon).", "optB88-vdW single point, with a search for lower electronic states, 12 runs (127 to 162 atoms): 358 to 816 s each on 16 vCPUs (AMD EPYC, Intel Xeon).", "rev-vdW-DF2 single point of a molecule in the DFT code, with a search for lower electronic states, 2 runs (8 to 22 atoms): 22 to 35 s each on 8 vCPUs (AMD EPYC, Intel Xeon).", "optB88-vdW single point of a molecule in the DFT code, with a search for lower electronic states, 2 runs (8 to 22 atoms): 21 to 35 s each on 8 vCPUs (AMD EPYC, Intel Xeon)."]}